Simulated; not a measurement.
{"formula": "YTa3O9", "space_group": "P2_1/m", "property": "Seebeck coefficient against doping and temperature", "of": {"carriers": "electrons"}, "method": {"name": "Boltzmann equation at a constant relaxation time, on r²SCAN's bands with spin–orbit coupling", "program": "The DFT code and BoltzTraP2 26.3.1", "known_error": "In our only tests with gaps over 1 eV in r²SCAN, on three oxides and TiCoSb, whose gaps reach 2.2 eV, it fell short of all 14 measured coefficients, typically by a third. Our checks add no k-points between the lines that a note describes, so a value can occasionally be off by several times what they show, above all where many bands cross near an edge, as in a supercell."}, "notes": ["Each mass is that of one parabolic band with as many electrons and the same conductivity or Seebeck coefficient.", "The values without an axis are for grains of all orientations side by side. In so low a symmetry the axes are the conductivity's principal ones, which are found anew at each doping and temperature.", "While one sign of carrier conducts, the coefficient depends on how the relaxation time changes with energy, and not on its length. The second set of values has scattering in proportion to the density of states, which in doped crystals missed measurements by more, nearly always falling short, and sometimes had the wrong sign.", "The highest power factor is sought among the dopings of 10¹⁷ to 10²¹ per cm³ that give the coefficient the carriers' own sign, and leave the Fermi level within 0.5 eV of the gap.", "Doping only moves the Fermi level in the static crystal's bands, which is crude at 10²¹ per cm³. Phonon drag and polarons are left out, and whether the crystal can be so doped or so heated isn't calculated.", "The remaining notes are on the crystal's structure and ground state.", "In a wide-gap oxide of Ti, V, Nb, Ta, Mo or W, the gap in r²SCAN is typically 0 to 15% below the measured edge of absorption, by our tests."], "caution": "The crystal's structure or ground state is in some doubt; see the notes after the results.", "structure": {"cell": {"a": 5.261, "b": 7.449, "c": 8.221, "beta": 92.45}, "sites": [["Y", "2e", 0.034, 0.25, 0.4351], ["Ta", "2a", 0, 0, 0], ["Ta", "4f", 0.4724, 0.0076, 0.6978], ["O", "2e", 0.0994, 0.25, 0.979], ["O", "2e", 0.3357, 0.25, 0.6546], ["O", "2e", 0.4232, 0.25, 0.3126], ["O", "4f", 0.148, 0.5641, 0.7844], ["O", "4f", 0.2589, 0.5428, 0.467], ["O", "4f", 0.3254, 0.556, 0.1196]], "relaxed_in": "r²SCAN", "starting_structure": "a calculated one from the Materials Project"}, "values": {"net_doping_per_cm3": [1e+18, 1e+19, 1e+20, 1e+21], "seebeck_coefficient_microvolt_per_K": {"300 K": [-568, -372, -198, -66], "600 K": [-682, -484, -290, -118], "900 K": [-734, -536, -339, -153]}, "seebeck_coefficient_with_scattering_by_density_of_states_microvolt_per_K": {"300 K": [-468, -273, -103, -41], "600 K": [-591, -394, -206, -69], "900 K": [-660, -462, -268, -99]}, "seebeck_coefficient_by_axis_microvolt_per_K": {"best conducting": {"300 K": [-585, -390, -217, -81], "600 K": [-704, -506, -312, -133], "900 K": [-751, -553, -356, -165]}, "second": {"300 K": [-547, -352, -173, -16], "600 K": [-636, -438, -243, -60], "900 K": [-682, -484, -287, -98]}, "third": {"300 K": [-537, -341, -163, -22], "600 K": [-632, -434, -239, -66], "900 K": [-687, -489, -292, -114]}}, "conductivity_over_relaxation_time_1e18_per_ohm_m_s": {"300 K": [0.023, 0.23, 2.1, 15], "600 K": [0.017, 0.17, 1.7, 13], "900 K": [0.014, 0.14, 1.3, 11]}, "conductivity_over_relaxation_time_by_axis_1e18_per_ohm_m_s": {"best conducting": {"300 K": [0.039, 0.39, 3.8, 35], "600 K": [0.035, 0.35, 3.5, 32], "900 K": [0.031, 0.31, 3.0, 28]}, "second": {"300 K": [0.02, 0.2, 1.7, 7.7], "600 K": [0.011, 0.11, 1.1, 5.9], "900 K": [0.0072, 0.072, 0.69, 4.5]}, "third": {"300 K": [0.0094, 0.092, 0.79, 3.2], "600 K": [0.0051, 0.05, 0.46, 2.5], "900 K": [0.0032, 0.032, 0.3, 2.0]}}, "fermi_level_above_the_conduction_band_bottom_eV": {"300 K": [-0.1, -0.04, 0.03, 0.15], "600 K": [-0.27, -0.15, -0.03, 0.13], "900 K": [-0.48, -0.3, -0.11, 0.1]}, "conductivity_mass_in_electron_masses": {"300 K": [1.2, 1.2, 1.3, 1.9], "600 K": [1.6, 1.6, 1.7, 2.1], "900 K": [2.1, 2.1, 2.1, 2.5]}, "seebeck_mass_in_electron_masses": {"300 K": [1.8, 1.8, 2.0, 2.2], "600 K": [2.1, 2.2, 2.2, 2.2], "900 K": [2.2, 2.2, 2.2, 2.1]}, "highest_power_factor_over_relaxation_time_1e10_W_per_m_K2_s": {"300 K": 9.9, "600 K": 21, "900 K": 27}, "doping_at_that_power_factor_per_cm3": {"300 K": 3e+20, "600 K": 5e+20, "900 K": 7e+20}, "seebeck_coefficient_at_that_power_factor_microvolt_per_K": {"300 K": -130, "600 K": -163, "900 K": -176}, "gap_of_these_bands_eV": 3.86}, "ground_state": {"method": "r²SCAN", "program": "dft", "energy_above_hull_meV_per_atom": 1, "magnetic_order": "none"}, "notes_on_the_results": {"notes": ["The bands have a gap of 3.86 eV, against a gap of 3.91 eV without spin–orbit coupling.", "Within 0.3 eV of their bottom, the conduction bands have minima at the zone-boundary point k = (0, 0, 0.5) (one valley), at the zone-boundary point k = (0.5, 0, 0) (one valley, 0.05 eV higher), at a point near k = (0.03, 0, 0.25) (2 valleys, 0.25 eV higher) and at the zone-boundary point k = (0.5, 0, 0) (one valley, 0.28 eV higher). Here k is in the reciprocal axes of the conventional cell. Valleys with a barrier of under 15 meV between them count as one. Where two bands cross, the interpolation can make the crossing look like a valley.", "The sums count the calculated bands' states within 1.2 eV of the band edges, with BoltzTraP2's limit on the Fermi function's argument (fd._FD_XMAX) set to 60. For the second set, our script finds the mean squared velocity at each energy in bins of 0.005 meV, on up to eight randomly shifted k-meshes.", "BoltzTraP2 interpolated the bands from 854 k-points that symmetry leaves distinct, and misses further points near the edges by about 1 meV. The crystal's lattice planes lie up to 8.2 Å apart, so each k-point near a band edge was put on a line of 12 across the zone, at right angles to those planes. As a check, the sums were repeated with lines of half as many, and with a Fourier series that is smoother from one line to the next, each time with other random shifts. That changes the given tables of Seebeck coefficients and conductivities by 1% or less, with a coefficient's size taken as at least 86 μV/K and at most 500.", "The remaining notes are on the crystal's structure and ground state.", "Learned potentials relaxed some other structures of this formula and put them higher, and DFT didn't calculate them, so one may still be lower."]}, "run_times": {"this_property": ["r²SCAN+SOC single point with band energies, 7 runs (26 atoms, 36 k-points): from 45 s (bands at 44 k-points) to 4.6 min (bands at 175 k-points) on 16 vCPUs, summing to 18 min.", "BoltzTraP2, band interpolation and Boltzmann transport, 3 runs (26 atoms, 24 bands): from 22 s to 23 s (both of those: 854 irreducible k-points) on 4 vCPUs (AMD EPYC), summing to 68 s.", "BoltzTraP2, band interpolation and search for valleys (26 atoms, 24 bands, 336 irreducible k-points): 3 s on 4 vCPUs (AMD EPYC).", "Together these used 4.9 vCPU-hours."]}}